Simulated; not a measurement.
{"formula": "Ti2GeSi", "space_group": "P2_1/m", "property": "Raman spectrum", "method": {"name": "harmonic modes at Γ, from force constants by perturbation theory in r²SCAN", "program": "The DFT code, with our own scripts for the modes and their symmetries", "known_error": "In our tests on 8 metals, half of 23 measured Raman lines were met within 2.1%, but three were 13 to 15% off."}, "notes": ["Only a few kinds of bond are examined in naming a mode's motion, so it may also stretch others.", "The lines' areas aren't calculated.", "The k-points can move a metal's low modes far: in our tests a denser mesh raised one by half in one metal, and made a large imaginary one real in another."], "caution": "Some of these results are doubtful; see the notes after them.", "values": {"lines_allowed_by_symmetry": 12, "strongest_line_cm-1": null, "strongest_line_percent_of_area": null, "strongest_line_efficiency_1e-9_per_cm_per_sr": null, "total_efficiency_1e-9_per_cm_per_sr": null, "lines": [{"frequency_cm-1": 139, "symmetry": "Ag", "kinetic_energy_and_motion": "Ge 65%, Ti 29%"}, {"frequency_cm-1": 159, "symmetry": "Bg", "kinetic_energy_and_motion": "Ti 56%, Ge 40%"}, {"frequency_cm-1": 169, "symmetry": "Ag", "kinetic_energy_and_motion": "Ge 55%, Ti 44%"}, {"frequency_cm-1": 223, "symmetry": "Ag", "kinetic_energy_and_motion": "Ti 84%"}, {"frequency_cm-1": 233, "symmetry": "Bg", "kinetic_energy_and_motion": "Ti 100%"}, {"frequency_cm-1": 256, "symmetry": "Ag", "kinetic_energy_and_motion": "Ti 88%"}, {"frequency_cm-1": 265, "symmetry": "Ag", "kinetic_energy_and_motion": "Ti 53%, Ge 35%"}, {"frequency_cm-1": 275, "symmetry": "Bg", "kinetic_energy_and_motion": "Ge 60%, Ti 36%; stretches Ge–Ge"}, {"frequency_cm-1": 302, "symmetry": "Ag", "kinetic_energy_and_motion": "Ti 65%, Ge 34%"}, {"frequency_cm-1": 346, "symmetry": "Ag", "kinetic_energy_and_motion": "Si 73%, Ti 26%"}, {"frequency_cm-1": 410, "symmetry": "Ag", "kinetic_energy_and_motion": "Si 90%; stretches Si–Si"}, {"frequency_cm-1": 451, "symmetry": "Bg", "kinetic_energy_and_motion": "Si 92%; stretches Si–Si"}], "optical_modes_by_where_symmetry_allows_them": {"Raman": "8Ag + 4Bg", "infrared": "3Au + 6Bu"}}, "structure": {"cell": {"a": 5.04, "b": 3.675, "c": 6.623, "beta": 90.23}, "sites": [["Ti", "2e", 0.126, 0.25, 0.1672], ["Ti", "2e", 0.3637, 0.25, 0.6872], ["Ge", "2e", 0.8379, 0.25, 0.5505], ["Si", "2e", 0.6421, 0.25, 0.043]], "relaxed_in": "r²SCAN", "starting_structure": "an ordered model of a disordered alloy, made by putting other elements into a structure from the Materials Project or the Crystallography Open Database and relaxing it with the learned potential PET-OMat"}, "ground_state": {"method": "r²SCAN", "program": "dft", "energy_above_hull_meV_per_atom": 15, "magnetic_order": "none"}, "notes_on_the_results": {"notes": ["In r²SCAN the crystal has no gap, so any laser would be in resonance.", "A separate calculation of its harmonic spectrum, by frozen waves, found no imaginary mode at its own wavevectors."]}, "run_times": {"this_property": ["r²SCAN DFPT Γ-point phonons with their ground state (8 atoms, 700 k-points): 14 min on 16 vCPUs (AMD EPYC)."]}}